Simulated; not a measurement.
{"material": "amorphous Al₆₁Hf₂₇Ti₁₂ oxide", "family": "amorphous high-κ oxides", "design": {"base": "Al", "second": "Ti", "second_percent": 12, "third": "Hf", "third_percent": 27, "fourth": null, "fourth_percent": 0, "nitrogen": 0}, "nominal_atomic_percent": {"Al": 22.63, "Hf": 10.02, "O": 62.89, "Ti": 4.45}, "method": "One cell of this glass, which learned potentials quenched from the melt and DFT then relaxed. One cell's values scatter about the glass's. Springs kept the hot anions from pairing. So fast a quench leaves more disorder than a real glass has, and the composition may really crystallise or unmix. VASP then calculated the cells in r²SCAN+rVV10 at one k-point, without spin. A cell counts as relaxed if no force is over 0.15 eV/Å. A learned potential proposes how the ions follow a strain or a field, and directions in which it slides are pinned. That can leave one cell's modulus a fifth too high. The moduli are Voigt's averages, an upper bound. Neighbours are counted within 1.32 times the cation's usual distance to its three nearest anions, and their means are over the cations. The mean bond length averages each kind of bond's median. The formation energy is from the elements' crystals and molecules, whose runs had their own cutoff and k-meshes, with no correction. The electrons' responses are plain r²SCAN's. The spectrum is of independent electrons on a finer mesh, with the empty bands raised by HSE06's shift. Tauc's line is fitted where α is 30,000 to 200,000 per cm, and no gap is given where it ends well below the cells' lowest transitions. The index is at 633 nm, from ε∞ in a finite field, with that spectrum's dispersion.", "check_against_measurements": {"summary": "Against measurements on dense films and bulk glasses of oxides and oxynitrides, this method's mean error, and its root-mean-square error in a change, were: density 1% low and 5% (45 cases); Young's modulus 18% low and 21% (29 cases); index 1% high and 3% (34 cases); dielectric constant κ 3% low and 37% (76 cases); Tauc gap 13% low and 23% (31 cases, and 1 with no value). Over amorphous materials of all sorts, they were 1% high and 2% for 50 bond lengths, and 1% high and 13% for 53 coordination numbers. No formation energy or thermal conductivity was compared.", "properties": {"density": {"bar": "met", "least_change_taken_as_resolved": "12%"}, "Young's modulus": {"bar": "missed, with an error in a change of 21% (23% among films), against a bar of 11% and 64% for predicting no change", "least_change_taken_as_resolved": "26%"}, "refractive index": {"bar": "missed, with an error in a change of 4.1% among films, against a bar of 3.5% and 19% for predicting no change", "least_change_taken_as_resolved": "7%"}, "dielectric constant κ": {"bar": "missed, with an error in a change of 37% (45% among films), against a bar of 15% and 90% for predicting no change", "least_change_taken_as_resolved": "57%"}, "Tauc gap": {"bar": "missed, with an error in a change of 23%, against a bar of 9% and 39% for predicting no change", "least_change_taken_as_resolved": "26%"}, "mean bond length": {"bar": "missed, with an error in a change of 2.7% among films, against a bar of 2% and 22% for predicting no change", "least_change_taken_as_resolved": "4%"}, "mean coordination number": {"bar": "missed, with an error in a change of 13% (15% among films), against a bar of 10% and 69% for predicting no change", "least_change_taken_as_resolved": "17%"}}}, "atoms_in_the_cell": {"Al": 22, "Hf": 10, "O": 61, "Ti": 4}, "density_g_per_cm3": 5.684, "youngs_modulus_gpa": 183.495, "mean_coordination": 5.444, "mean_bond_length_angstrom": 1.938, "formation_energy_ev_per_atom": -3.401, "bulk_modulus_gpa": 152.409, "shear_modulus_gpa": 70.611, "failures": [], "structure_from_the_learned_potential": {"cubic_cell_side_angstrom": 10.125, "positions_angstrom": {"Al": [[8.105, 5.364, 4.087], [5.685, 9.342, 2.263], [4.818, 8.668, 7.854], [6.736, 2.027, 3.889], [0.85, 0.032, 0.302], [4.281, 3.914, 2.668], [5.81, 7.674, 4.795], [1.649, 2.492, 1.419], [1.536, 3.265, 4.015], [6.772, 5.968, 6.963], [3.446, 8.618, 0.955], [3.957, 1.051, 3.304], [3.905, 5.892, 8.227], [4.404, 3.742, 9.78], [3.099, 0.846, 8.867], [3.408, 6.192, 3.532], [7.739, 9.851, 6.086], [1.101, 3.309, 8.383], [0.257, 0.513, 7.311], [8.312, 8.263, 3.406], [9.407, 5.998, 8.374], [1.571, 8.038, 8.193]], "Hf": [[2.312, 8.568, 5.319], [0.031, 0.395, 3.808], [6.085, 6.138, 1.131], [8.817, 3.136, 5.889], [7.203, 3.509, 9.006], [2.209, 5.434, 0.378], [3.536, 3.474, 6.755], [9.309, 4.419, 1.281], [8.265, 8.479, 9.121], [0.775, 7.532, 2.475]], "O": [[0.862, 3.624, 0.032], [6.602, 8.115, 3.254], [6.13, 8.982, 6.013], [2.527, 6.822, 9.041], [1.35, 9.846, 8.527], [1.728, 6.657, 4.29], [7.283, 1.417, 5.697], [3.147, 5.51, 6.584], [9.235, 10.058, 10.005], [7.746, 5.18, 2.286], [3.181, 8.456, 7.148], [9.895, 2.26, 7.572], [0.282, 1.155, 1.761], [8.683, 9.338, 4.724], [6.372, 9.088, 8.663], [3.548, 0.183, 4.943], [4.632, 0.455, 7.541], [5.001, 5.527, 2.786], [2.409, 1.946, 3.105], [0.498, 4.929, 7.682], [2.734, 6.755, 1.93], [6.832, 6.26, 5.191], [7.588, 4.333, 7.148], [5.18, 2.487, 2.945], [4.493, 1.926, 9.604], [2.379, 2.076, 7.72], [4.104, 7.538, 4.505], [1.028, 7.349, 6.583], [2.103, 1.287, 0.172], [9.563, 4.925, 5.223], [3.015, 4.438, 3.773], [1.507, 9.142, 3.516], [1.644, 8.716, 0.895], [5.158, 4.118, 8.047], [8.156, 1.281, 3.039], [8.834, 9.745, 7.41], [0.929, 10.113, 5.762], [5.07, 7.912, 1.26], [0.688, 3.755, 2.505], [7.513, 3.613, 4.382], [5.747, 0.401, 3.824], [2.829, 4.244, 8.775], [8.363, 2.68, 0.598], [0.39, 6.069, 1.06], [7.04, 1.57, 8.706], [7.547, 7.283, 0.395], [4.776, 2.482, 5.585], [9.196, 6.794, 3.551], [8.629, 4.896, 9.522], [3.267, 3.72, 1.18], [6.648, 0.194, 1.044], [9.368, 9.035, 2.282], [10.103, 7.523, 8.952], [6.06, 4.051, 0.403], [0.022, 2.253, 4.599], [3.944, 9.406, 9.498], [8.055, 6.898, 7.679], [5.299, 6.848, 7.6], [1.739, 3.689, 5.748], [3.983, 9.923, 2.088], [4.395, 5.675, 10.024]], "Ti": [[1.232, 5.599, 5.941], [5.078, 0.692, 5.772], [5.792, 0.582, 9.476], [8.465, 1.013, 1.273]]}}, "structure_relaxed_by_dft": {"cubic_cell_side_angstrom": 10.118, "positions_angstrom": {"Al": [[8.036, 5.356, 4.121], [5.675, 9.29, 2.306], [4.746, 8.709, 7.87], [6.748, 2.016, 3.89], [0.875, 0.042, 0.279], [4.285, 3.9, 2.691], [5.79, 7.62, 4.908], [1.681, 2.501, 1.403], [1.558, 3.249, 4.017], [6.539, 5.742, 7.059], [3.442, 8.607, 0.958], [3.988, 1.053, 3.294], [3.891, 5.936, 8.147], [4.438, 3.781, 9.767], [3.121, 0.904, 8.816], [3.408, 6.193, 3.533], [7.73, 9.837, 6.08], [1.126, 3.31, 8.364], [0.22, 0.493, 7.327], [8.279, 8.243, 3.402], [9.339, 5.939, 8.337], [1.522, 8.035, 8.165]], "Hf": [[2.292, 8.567, 5.304], [0.021, 0.383, 3.823], [6.097, 6.13, 1.122], [8.837, 3.119, 5.874], [7.473, 3.369, 9.074], [2.234, 5.453, 0.353], [3.511, 3.563, 6.657], [9.345, 4.456, 1.357], [8.218, 8.416, 9.11], [0.762, 7.537, 2.463]], "O": [[0.932, 3.655, 0.03], [6.561, 8.071, 3.331], [6.125, 9.014, 6.012], [2.516, 6.839, 9.021], [1.307, 9.842, 8.535], [1.703, 6.645, 4.247], [7.32, 1.419, 5.693], [3.012, 5.6, 6.538], [9.237, 9.988, 10.02], [7.703, 5.135, 2.3], [3.092, 8.534, 7.154], [9.87, 2.241, 7.626], [0.325, 1.14, 1.76], [8.672, 9.302, 4.728], [6.318, 9.067, 8.719], [3.54, 0.173, 4.922], [4.621, 0.46, 7.53], [4.992, 5.521, 2.753], [2.473, 1.979, 3.081], [0.492, 4.914, 7.676], [2.745, 6.763, 1.927], [6.756, 6.163, 5.269], [7.688, 4.205, 7.231], [5.221, 2.488, 2.907], [4.533, 2.004, 9.498], [2.398, 2.119, 7.67], [4.086, 7.524, 4.529], [0.962, 7.379, 6.538], [2.126, 1.313, 0.14], [9.513, 4.932, 5.213], [3.07, 4.427, 3.843], [1.502, 9.145, 3.508], [1.641, 8.71, 0.891], [5.168, 4.51, 7.648], [8.177, 1.262, 3.059], [8.8, 9.702, 7.422], [0.903, 0.008, 5.768], [5.072, 7.898, 1.256], [0.755, 3.763, 2.505], [7.499, 3.595, 4.398], [5.744, 0.405, 3.826], [2.923, 4.253, 8.713], [8.48, 2.656, 0.663], [0.42, 6.079, 1.065], [7.107, 1.448, 8.789], [7.58, 7.313, 0.503], [4.755, 2.467, 5.559], [9.156, 6.768, 3.517], [8.722, 4.879, 9.596], [3.315, 3.747, 1.17], [6.646, 0.171, 1.101], [9.334, 9.054, 2.294], [10.045, 7.473, 8.881], [6.14, 4.074, 0.207], [0.05, 2.253, 4.566], [3.92, 9.452, 9.508], [7.86, 6.739, 7.791], [5.191, 6.991, 7.519], [1.685, 3.701, 5.736], [3.987, 9.9, 2.099], [4.427, 5.682, 9.972]], "Ti": [[1.175, 5.638, 5.913], [5.06, 0.683, 5.762], [5.79, 0.553, 9.535], [8.492, 0.939, 1.298]]}}, "run_times": ["melt and quench on the learned potential PET-MAD-S 1.6 (with VASP's single points, to correct its pressure), 6 runs (97 to 102 atoms): 2,924 to 8,528 s each on 4 vCPUs (AMD EPYC, Intel Xeon).", "r²SCAN+rVV10 relaxation in VASP, 6 runs (97 to 102 atoms): 225 to 704 s each on 16 vCPUs (AMD EPYC, Intel Xeon).", "r²SCAN response to a field in VASP, 4 runs (97 to 102 atoms): 725 to 824 s each on 16 vCPUs (AMD EPYC, Intel Xeon).", "r²SCAN+rVV10 force constants in VASP, 4 runs (97 to 102 atoms): 475 to 997 s each on 16 vCPUs (AMD EPYC, Intel Xeon).", "r²SCAN+rVV10 elastic constants in VASP, 6 runs (97 to 102 atoms): 812 to 1,135 s each on 16 vCPUs (AMD EPYC, Intel Xeon).", "HSE06 levels in VASP, 4 runs (97 to 102 atoms): 139 to 303 s each on 16 vCPUs (AMD EPYC, Intel Xeon).", "r²SCAN optical spectrum in VASP, 4 runs (97 to 102 atoms): 448 to 775 s each on 16 vCPUs (AMD EPYC)."]}